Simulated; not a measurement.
{"subject": "Diffusion of one Pd adatom on monolayer 1T-HfSe₂", "series": ["Adatoms on monolayer 1T-HfSe₂, in which the adatom changes", "Pd adatoms on free-standing monolayers, in which the monolayer changes"], "substrate": "The cell has Hf₁₆Se₃₂ and one adatom, in 15.02 × 15.02 Å at 60°, and is 18.6 Å high. The sheet is free-standing, with no atom held, and its unstrained r²SCAN+rVV10 lattice constant is 3.755 Å. The clean slab was relaxed in each semilocal method, also from one random shake, which found nothing lower by over 0.02 eV.", "method": {"r²SCAN+rVV10": "Plane-wave PAW in the DFT code, with a cutoff of 450 eV (the middle of a smooth one), 2 × 2 k-points centred on Γ, Gaussian smearing of 0.01 eV extrapolated to zero, and a dipole correction. Spin is collinear, with a free moment. Each site and saddle is converged to 0.03 eV/Å on DFT's own forces, and each saddle's DFT curvature along its path is negative or nearly zero, unless a doubt says otherwise. Forces had an SCF tolerance of 1e-6 eV an atom, which is looser than the default. Each energy had the default, and the program's search for lower electronic states.", "rev-vdW-DF2": "Converged in the same way at its own lattice constant (-0.1%), with a cutoff of 420 eV. Its points began at r²SCAN+rVV10's, and it had no search of its own for other sites or paths.", "PBEsol": "Converged in the same way at its own lattice constant (-1.2%), with a cutoff of 420 eV. Its points began at r²SCAN+rVV10's, and it had no search of its own for other sites or paths.", "HSE06+D3(BJ)": "Single points on r²SCAN+rVV10's structures, at 420 eV, with the search for lower electronic states. D3 has its published weights, under which its coefficients can jump along a path, so the barriers are HSE06's without it. Only each route's highest saddle was repeated.", "search": "The learned potential PET-MAD-S v1.6.0 and then PET-OMat-S v1.0.0, corrected to this case's 12 r²SCAN+rVV10 points, proposed the structures. From 8 unlike places it found 2 sites and traced 2 paths between sites. Exchange with the surface's atoms isn't covered. Every energy here is DFT's, but which sites a saddle joins, and the stability of each point in other directions, rest on that corrected potential.", "left_out": "The energies have no zero-point or thermal part, and no spin–orbit coupling. The cell is neutral, and the surface has no defects but those named."}, "known_errors": ["Against 87 measured barriers on flat faces, mostly of metals, r²SCAN+rVV10's median error is 26% (0.08 eV), more often too high than too low, which misses our mark of 20%. Between cases that share an adatom or a substrate and differ by over 0.1 eV, it has the right order in 169 of 186 pairs, with a mean error of 47% of the mean difference. The measurements have errors too, and those of different laboratories sometimes differ severalfold. Only 9 of them aren't on metals (Ge(001), Si(001), TiO2(110), graphene), and there the median error is 31% (0.09 eV), or 26% in PBEsol.", "Against 26 measured adsorption energies of metal atoms, nearly all on metals, r²SCAN+rVV10's median error is 26% (0.53 eV; always guessing the measured median gives 15%), and it binds too strongly in 21. That misses our mark of 10%.", "A harder search from other starts, begun on another potential, was made for 10 random cases of this sort. It changed 1 of 8 barriers by over 0.03 eV (+0.03 eV), and 1 more had a value in only one of the searches. Rearranged structures are only met by chance, and it met one over 0.1 eV below the usual search's lowest in none of those cases. In one its lowest site was 0.4 eV (15%) higher.", "In 5 random cases on sheets, a wider cell changed barriers by a mean of 0.01 eV (2% of their mean size) and at most 0.02 eV, and adsorption energies by a mean of 0.03 eV (1% of their mean size) and at most 0.08 eV. In 1 case the larger cell gave no barrier."], "meanings": "An adsorption energy is from the clean slab and the free atom, and is negative where the atom binds. A barrier for hopping is the highest saddle on the lowest route that was found from the adatom's lowest site to a copy of it, less that site's energy. A structure counts as rearranged, and not as a site, if an atom of the slab has left its place, or if the adatom lies over 2 Å below where it would touch the slab from above (by covalent radii).", "energies_eV": {"barrier for hopping, in the easiest direction": {"r²SCAN+rVV10": 0.717, "rev-vdW-DF2": 0.72, "PBEsol": 0.877, "HSE06": 0.651}, "adsorption energy": {"r²SCAN+rVV10": -3.616, "rev-vdW-DF2": -3.346, "PBEsol": -3.962, "HSE06+D3(BJ)": -3.271}}, "agreement_between_methods": ["The barrier for hopping spans 0.226 eV among these 4 methods, or 30% of their mean size.", "The adsorption energy spans 0.691 eV among these 4 methods, or 19% of their mean size.", "They agree on the sign of each energy that more than one of them gives."], "rates_per_second": {"about": "At 25, 100, 250 and 400 °C, for crossing one copy of that saddle from the site that its barrier counts from, by transition-state theory with no tunnelling or recrossing. Every method takes r²SCAN+rVV10's prefactors, which treat the adatom alone, on a held slab, as a quantum harmonic oscillator. The prefactors haven't been checked against measurements, and an error of 0.1 eV in a barrier changes a rate 49-fold at 25 °C and 5.6-fold at 400 °C.", "hopping, in the easiest direction": {"prefactor": "2.9e12, 2.9e12, 2.9e12, 2.9e12 (from vibrations of 3.3, 4.3 and 4.3 THz at the site, and 4.1 and 5.3 THz across the saddle)", "r²SCAN+rVV10": "2.2e0, 6.0e2, 3.6e5, 1.2e7", "rev-vdW-DF2": "2.0e0, 5.5e2, 3.3e5, 1.2e7", "PBEsol": "4.3e-3, 4.1e0, 1.0e4, 7.8e5", "HSE06": "2.9e1, 4.7e3, 1.5e6, 3.9e7", "fastest_over_slowest": "6.6e3, 1.1e3, 1.5e2, 49"}}, "routes_in_r²SCAN+rVV10": {"barrier for hopping, in the easiest direction": "Routes of this height span the whole plane. On the corrected potential one of them has 2 moves, of 2.2 and 2.2 Å, and advances by (-1.9, -3.2) Å."}, "sites_and_saddles_in_r²SCAN+rVV10": {"lowest site": {"place": "the site above a chalcogen of the lower plane", "nearest_neighbours_A": "3 Se at 2.44, 3 Hf at 2.90", "height_over_the_clean_slab's_outermost_atom_A": 0.56, "most_displaced_atom_of_the_slab": "Se, by 0.26 Å", "adatom's_Bader_charge_e": -0.17, "adatom's_Hirshfeld_moment_muB": 0.0, "highest_filled_and_lowest_empty_level_at_the_sampled_k_points_from_the_vacuum_eV": {"r²SCAN+rVV10": [-5.65, -4.86], "HSE06+D3(BJ)": [-5.88, -4.7]}, "atoms_around_the_adatom_A": "Pd 0.00 0.00 0.00; Se 2.08 -1.20 -0.45; Se 0.00 2.40 -0.45; Se -2.08 -1.20 -0.45; Hf 0.00 -2.15 -1.95; Hf -1.86 1.07 -1.95; Hf 1.86 1.07 -1.95; Se 0.00 0.00 -3.55"}, "saddle of the hop": {"energy_over_the_lowest_site_eV": 0.717, "place": "1.0 Å from the site above Hf", "nearest_neighbours_A": "2 Se at 2.38, 1 Hf at 2.62", "height_over_the_clean_slab's_outermost_atom_A": 1.02, "most_displaced_atom_of_the_slab": "Se, by 0.33 Å", "adatom's_Bader_charge_e": -0.07, "adatom's_Hirshfeld_moment_muB": 0.0, "highest_filled_and_lowest_empty_level_at_the_sampled_k_points_from_the_vacuum_eV": {"r²SCAN+rVV10": [-5.56, -4.79], "HSE06+D3(BJ)": [-5.82, -4.64]}, "adatom's_rough_share_of_the_motion_along_the_path": 0.9, "atoms_around_the_adatom_A": "Pd 0.00 0.00 0.00; Se -1.02 -1.94 -0.92; Se 1.17 1.86 -0.92; Hf -0.89 0.51 -2.41; Se -2.81 1.62 -0.95; Se 2.91 -1.68 -0.96; Hf 0.99 -2.75 -2.49; Hf 2.87 0.52 -2.49; Se 0.97 -0.56 -3.99"}, "other site 1": {"energy_over_the_lowest_site_eV": 0.451, "place": "the site above Hf", "nearest_neighbours_A": "3 Se at 2.51, 1 Hf at 2.55", "height_over_the_clean_slab's_outermost_atom_A": 1.0, "most_displaced_atom_of_the_slab": "Se, by 0.17 Å", "adatom's_Bader_charge_e": -0.02, "adatom's_Hirshfeld_moment_muB": 0.0, "highest_filled_and_lowest_empty_level_at_the_sampled_k_points_from_the_vacuum_eV": {"r²SCAN+rVV10": [-5.5, -4.76]}, "atoms_around_the_adatom_A": "Pd 0.00 0.00 0.00; Se 0.00 -2.33 -0.95; Se -2.02 1.16 -0.95; Se 2.02 1.16 -0.95; Hf 0.00 0.00 -2.55; Se -3.76 -2.17 -1.00; Se 3.76 -2.17 -1.00; Se 0.00 4.34 -1.00"}}, "clean_surface": {"band_edges_on_a_Γ_centred_3x3_mesh_from_the_vacuum_eV": {"r²SCAN+rVV10": [-5.9, -4.94], "HSE06+D3(BJ)": [-6.1, -4.78]}, "the_same_at_the_k_points_of_the_adatom's_runs,_which_can_miss_the_edges": {"r²SCAN+rVV10": [-5.9, -4.95], "HSE06+D3(BJ)": [-6.1, -4.78]}}, "free_atom": {"moment_muB": {"r²SCAN+rVV10": 0.0, "rev-vdW-DF2": 0.0, "PBEsol": 0.0, "HSE06+D3(BJ)": 0.0}}, "run_times": ["r²SCAN+rVV10 scan of a sheet's lattice constant in the DFT code (3 atoms): 20 s on 8 vCPUs (AMD EPYC).", "r²SCAN+rVV10 relaxation of a clean slab (48 atoms): 264 s on 16 vCPUs (AMD EPYC).", "search for sites and paths on the learned potential PET-MAD-S v1.6.0 (49 atoms): 63 s on 8 vCPUs (AMD EPYC).", "r²SCAN+rVV10 single points that steer the search in the DFT code, 3 runs (49 atoms): 13 to 21 s each on one H100.", "search for sites and paths on the learned potential PET-OMat-S v1.0.0, corrected to the DFT points so far, 2 runs (49 atoms): 86 to 156 s each on 8 vCPUs (AMD EPYC).", "r²SCAN+rVV10 points that settle a minimum, and its search for lower states, in the DFT code, 2 runs (49 atoms): 32 to 34 s each on one H100.", "r²SCAN+rVV10 points that settle a saddle, and its search for lower states, in the DFT code (49 atoms): 37 s on one H100.", "r²SCAN+rVV10 single point of a clean slab, with the search for lower states, in the DFT code (48 atoms): 236 s on 16 vCPUs (AMD EPYC).", "r²SCAN+rVV10 states of a free atom in the DFT code (1 atoms): 108 s on 8 vCPUs (AMD EPYC).", "r²SCAN+rVV10 single point of a clean slab, for its band edges, in the DFT code (48 atoms): 9 s on one H200.", "r²SCAN+rVV10 single points for the adatom's vibrations in the DFT code, 2 runs (49 atoms): 17 to 18 s each on one H100.", "rev-vdW-DF2 scan of a sheet's lattice constant in the DFT code (3 atoms): 25 s on 8 vCPUs (AMD EPYC).", "rev-vdW-DF2 relaxation of a clean slab, 2 runs (48 atoms): 17 to 152 s each on 16 vCPUs (AMD EPYC).", "rev-vdW-DF2 single point of a clean slab, with the search for lower states, in the DFT code (48 atoms): 123 s on 16 vCPUs (AMD EPYC).", "rev-vdW-DF2 states of a free atom in the DFT code (1 atoms): 28 s on 8 vCPUs (AMD EPYC).", "rev-vdW-DF2 points that settle a minimum, and its search for lower states, in the DFT code (49 atoms): 48 s on one H100.", "rev-vdW-DF2 points that settle a saddle, and its search for lower states, in the DFT code (49 atoms): 31 s on one H100.", "PBEsol scan of a sheet's lattice constant in the DFT code (3 atoms): 18 s on 8 vCPUs (AMD EPYC).", "PBEsol relaxation of a clean slab, 2 runs (48 atoms): 10 to 121 s each on 16 vCPUs (AMD EPYC).", "PBEsol single point of a clean slab, with the search for lower states, in the DFT code (48 atoms): 105 s on 16 vCPUs (AMD EPYC).", "PBEsol states of a free atom in the DFT code (1 atoms): 14 s on 8 vCPUs (AMD EPYC).", "PBEsol points that settle a minimum, and its search for lower states, in the DFT code (49 atoms): 24 s on one H100.", "PBEsol points that settle a saddle, and its search for lower states, in the DFT code (49 atoms): 44 s on one H100.", "HSE06+D3(BJ) single point of a clean slab, with the search for lower states, in the DFT code (48 atoms): 45 s on one H200.", "HSE06+D3(BJ) states of a free atom in the DFT code (1 atoms): 29 s on 8 vCPUs (AMD EPYC).", "HSE06+D3(BJ) single point of a clean slab, for its band edges, in the DFT code (48 atoms): 15 s on one H200.", "HSE06+D3(BJ) single points, with the search for lower states, in the DFT code (49 atoms): 64 s on one H100."]}